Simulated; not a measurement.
{"material": "P6₃/mmc La(0001) on Pm-3m NdCd(110)", "family": "joints between two conductors", "design": {"substrate": "NdCd", "film": "La", "fit": 1}, "method": "One abrupt interface between two stoichiometric slabs in vacuum, at 0 K, with the film strained to the substrate. Indices are on the axes of each space group's standard setting. Each crystal was relaxed beforehand in r²SCAN+rVV10 in VASP. The learned potential PET-MAD ranked its faces and endings, and with D3 chose the arrangement, and but for magnetic metals and some other magnets set the film's thinning and inner displacements and each slab's far face, which DFT holds as they are. r²SCAN+rVV10 in our DFT code (PAW, 480 eV, dipole correction) relaxed up to 6 Å on each side of the interface, and the same atoms of each slab alone, for up to three pairs of endings. The values are those of the pair with the highest work of separation less the cost of its two cuts, which is the potential's less what the bare slabs gain in DFT.", "check_against_measurements": {"summary": "The works were compared with published values for 30 pairs. The 6 pairs of solid elements, whose values rest on estimated surface energies, were 0.27 J/m² off (root mean square), but the 24 of a metal on a carbide, nitride or boride, mostly measured as liquid drops and then raised by 28% (the median by which the solid metals' calculated surface energies exceed their liquids' measured surface tensions), were 1.3 J/m² too high on average, and their differences hardly beat predicting none (1.15 against 1.26 J/m²). The work functions of 41 faces, nearly all of elements, were 0.31 eV off, and 0.11 eV too low on average. Works between other compounds, and the distance, are unchecked. About a fifth of the library was added after this comparison: most of its magnets, ordered alloys and semimetals, every crystal of over 24 atoms, and those with Pr, Nd or a noble gas.", "properties": {"work of separation": {"bar": "missed, with an error in a change of 1.18 J/m², against a bar of 0.45 and 1.44 for predicting no change", "least_change_taken_as_resolved": "1.45 J/m²"}, "contact potential": {"bar": "missed, with an error in a change of 0.41 eV, against a bar of 0.30 and 0.82 for predicting no change", "least_change_taken_as_resolved": "0.45 eV"}}}, "warnings": ["The 4f electrons of Nd are held in the core, as for a trivalent atom, by pslibrary's PAW files with an added f projector that was set by agreement with VASP.", "Nothing tests how far the two crystals would react in time, or whether this interface could be grown. Other faces, endings or oxygen contents can give very different values."], "caution": "Some of these results are doubtful; see the notes after them.", "substrate": {"formula": "NdCd", "space_group": "Pm-3m", "lattice_lengths_A": [3.823, 3.823, 3.823], "face": "(110)", "cells_in_the_ending": 1, "outer_planes_before_relaxing": "NdCd, NdCd at 2.7 Å", "on_the_relaxed_bare_face": "each element's outermost atom lies at a depth of 0.0 Å for Nd and 0.1 Å for Cd", "bare_work_function_eV": 3.51}, "film": {"formula": "La", "space_group": "P6_3/mmc", "lattice_lengths_A": [3.75, 3.75, 11.956], "face": "(0001)", "cells_in_the_ending": 1, "outer_planes_before_relaxing": "La, La at 3.0 Å", "note": "The lattice lengths are the unstrained crystal's, and the bare levels the strained film's.", "bare_work_function_eV": 3.34}, "fit": "10 cells of La(0001) on 6 of NdCd(110), with [1-100] along [1-11], in 124.0 Å² and 100 atoms; the film is strained by +1.9% and −0.1% in the plane and −0.9% along its normal", "values": {"work_of_separation_J_per_m2": 1.68, "shortest_distance_across_A": 3.17, "contact_potential_eV": -0.18}, "standard_errors": {}, "definitions": {"work_of_separation_J_per_m2": "The energy to part the interface into two relaxed slabs, with the film still strained.", "shortest_distance_across_A": "The shortest distance between an atom of the substrate and one of the film.", "contact_potential_eV": "The film's work function less the substrate's, on the bare faces that join."}, "search": ["the learned potential PET-MAD, with D3's dispersion, relaxed 32 placings, and has a work of separation of 1.73 J/m² for this one", "NdCd ends, before relaxing and in one cell of its face, in NdCd, NdCd at 2.7 Å", "La ends, before relaxing and in one cell of its face, in La, La at 3.0 Å", "the potential has no spin, and was given La in place of Nd"], "other_endings": [], "bonding": "shortest distance across 3.17 Å (La–Cd, the film's atom first); contacts within 1.17 times their covalent radii and 0.7 Å of both atoms' shortest: La–Cd 11.3 per nm² at 3.17–3.89 Å, La–Nd 9.7 per nm² at 3.34–3.95 Å", "structure": {"cell_A": [[3.823, 5.406, 0.0], [-15.291, 10.812, 0.0], [0.0, 0.0, 35.84]], "symbols": "Nd Cd Nd Cd Nd Cd Nd Cd Nd Cd Nd Cd Nd Cd Nd Cd Nd Cd Nd Cd Nd Cd Nd Cd Nd Cd Nd Cd Nd Cd Nd Cd Nd Cd Nd Cd Nd Cd Nd Cd Nd Cd Nd Cd Nd Cd Nd Cd Nd Cd Nd Cd Nd Cd Nd Cd Nd Cd Nd Cd La La La La La La La La La La La La La La La La La La La La La La La La La La La La La La La La La La La La La La La La", "substrate_atoms": 60, "positions_from_the_learned_potential_A": [[-11.47, 10.81, 6.62], [-9.56, 13.52, 6.92], [-11.47, 13.51, 9.63], [-9.55, 10.82, 9.31], [-11.47, 10.81, 12.34], [-9.56, 13.52, 12.34], [-11.47, 13.53, 15.16], [-9.35, 11.04, 15.07], [-11.57, 10.87, 17.71], [-9.31, 13.24, 17.87], [-3.83, 10.81, 6.62], [-5.73, 8.11, 6.92], [-7.65, 8.11, 9.63], [-5.73, 5.41, 9.31], [-7.65, 5.41, 12.34], [-5.73, 8.11, 12.34], [-7.69, 7.94, 15.2], [-5.38, 5.55, 15.44], [-3.96, 10.6, 17.76], [-5.64, 7.66, 18.07], [-7.65, 10.81, 6.62], [-9.56, 8.11, 6.92], [-7.65, 13.51, 9.63], [-5.73, 10.82, 9.31], [-7.65, 10.81, 12.34], [-9.56, 8.11, 12.34], [-11.47, 8.48, 15.07], [-6.09, 10.95, 15.18], [-7.92, 10.1, 17.8], [-10.15, 7.59, 17.93], [-3.83, 5.4, 6.62], [-1.91, 8.11, 6.92], [-3.83, 8.11, 9.63], [-1.91, 5.41, 9.31], [-3.82, 5.41, 12.34], [-1.91, 8.11, 12.34], [-3.84, 8.48, 15.21], [-2.08, 5.68, 14.93], [-3.1, 5.61, 17.95], [-1.43, 8.58, 17.96], [3.82, 5.4, 6.62], [-13.38, 13.52, 6.92], [-0.01, 2.7, 9.63], [-13.37, 10.82, 9.31], [0.0, 0.0, 12.34], [-13.38, 13.52, 12.34], [0.09, 3.13, 15.04], [-13.61, 11.05, 15.05], [-11.42, 15.84, 17.83], [1.6, 2.62, 17.99], [-0.0, 5.4, 6.62], [-1.91, 2.7, 6.92], [-0.01, 8.11, 9.63], [1.92, 5.41, 9.31], [0.0, 5.41, 12.34], [-1.91, 2.7, 12.34], [-3.73, 2.76, 15.1], [2.21, 5.71, 15.12], [-0.06, 5.52, 17.64], [-1.54, 2.47, 17.8], [-8.21, 9.97, 29.22], [-9.47, 8.15, 26.47], [-9.71, 10.2, 23.35], [-8.34, 7.62, 20.62], [-11.26, 12.13, 29.22], [-12.53, 10.31, 26.47], [-12.8, 12.39, 23.33], [-11.62, 9.55, 20.6], [-11.65, 8.34, 29.22], [-9.09, 11.93, 26.47], [-9.5, 14.08, 23.34], [-8.36, 11.59, 20.7], [0.97, 3.48, 29.22], [-0.29, 1.66, 26.47], [-0.57, 3.73, 23.44], [0.4, 1.12, 20.75], [-14.7, 10.51, 29.22], [-12.14, 14.1, 26.47], [2.77, 5.42, 23.33], [-11.43, 13.48, 20.58], [-2.09, 5.64, 29.22], [-3.35, 3.82, 26.47], [-3.55, 5.94, 23.49], [-2.75, 3.25, 20.64], [-2.47, 1.86, 29.22], [0.09, 5.45, 26.47], [-0.26, 7.63, 23.31], [0.68, 4.91, 20.65], [-5.15, 7.8, 29.22], [-6.41, 5.99, 26.47], [-6.63, 8.07, 23.55], [-5.69, 5.47, 20.82], [-5.53, 4.02, 29.22], [-2.97, 7.61, 26.47], [-3.28, 9.78, 23.41], [-2.51, 7.18, 20.68], [-8.59, 6.18, 29.22], [-6.03, 9.77, 26.47], [-6.4, 12.05, 23.5], [-5.44, 9.49, 20.89]], "relaxed_positions_A": [[-11.47, 10.81, 6.62], [-9.56, 13.52, 6.92], [-11.47, 13.51, 9.63], [-9.55, 10.82, 9.31], [-11.47, 10.81, 12.34], [-9.56, 13.52, 12.34], [-11.46, 13.48, 15.11], [-9.43, 10.84, 14.95], [-11.48, 11.0, 17.52], [-9.29, 13.44, 17.87], [-3.83, 10.81, 6.62], [-5.73, 8.11, 6.92], [-7.65, 8.11, 9.63], [-5.73, 5.41, 9.31], [-7.65, 5.41, 12.34], [-5.73, 8.11, 12.34], [-7.74, 7.97, 15.11], [-5.6, 5.46, 15.13], [-3.94, 10.95, 17.7], [-5.57, 7.94, 17.91], [-7.65, 10.81, 6.62], [-9.56, 8.11, 6.92], [-7.65, 13.51, 9.63], [-5.73, 10.82, 9.31], [-7.65, 10.81, 12.34], [-9.56, 8.11, 12.34], [-11.51, 8.22, 15.01], [-5.96, 10.8, 15.04], [-7.81, 10.34, 17.71], [-10.15, 7.88, 17.88], [-3.83, 5.4, 6.62], [-1.91, 8.11, 6.92], [-3.83, 8.11, 9.63], [-1.91, 5.41, 9.31], [-3.82, 5.41, 12.34], [-1.91, 8.11, 12.34], [-3.82, 8.25, 15.06], [-1.92, 5.55, 14.94], [-3.59, 5.43, 17.69], [-1.89, 8.41, 17.85], [3.82, 5.4, 6.62], [-13.38, 13.52, 6.92], [-0.01, 2.7, 9.63], [-13.37, 10.82, 9.31], [0.0, 0.0, 12.34], [-13.38, 13.52, 12.34], [0.06, 2.89, 15.01], [-13.52, 10.89, 14.95], [-11.43, 15.97, 17.68], [1.63, 2.74, 17.87], [-0.0, 5.4, 6.62], [-1.91, 2.7, 6.92], [-0.01, 8.11, 9.63], [1.92, 5.41, 9.31], [0.0, 5.41, 12.34], [-1.91, 2.7, 12.34], [-3.73, 2.75, 15.11], [2.1, 5.53, 14.97], [0.15, 5.72, 17.58], [-1.45, 2.75, 17.8], [-7.56, 9.57, 29.37], [-8.82, 7.75, 26.62], [-9.73, 10.01, 23.59], [-8.63, 7.91, 20.66], [-10.62, 11.73, 29.37], [-11.88, 9.92, 26.62], [-12.81, 12.19, 23.55], [-11.84, 9.88, 20.67], [-11.0, 7.95, 29.37], [-8.44, 11.54, 26.62], [-9.42, 13.77, 23.63], [-8.42, 11.72, 20.78], [1.62, 3.08, 29.37], [0.35, 1.27, 26.62], [-0.64, 3.49, 23.54], [0.22, 1.38, 20.62], [-14.06, 10.11, 29.37], [-11.5, 13.7, 26.62], [2.97, 5.1, 23.65], [-11.5, 13.6, 20.46], [-1.44, 5.25, 29.37], [-2.7, 3.43, 26.62], [-3.57, 5.66, 23.64], [-2.95, 3.38, 20.55], [-1.82, 1.46, 29.37], [0.74, 5.05, 26.62], [-0.12, 7.27, 23.59], [0.73, 4.92, 20.77], [-4.5, 7.41, 29.37], [-5.76, 5.59, 26.62], [-6.65, 7.84, 23.65], [-5.85, 5.71, 20.73], [-4.88, 3.62, 29.37], [-2.32, 7.21, 26.62], [-3.2, 9.49, 23.72], [-2.52, 7.29, 20.83], [-7.94, 5.79, 29.37], [-5.38, 9.38, 26.62], [-6.3, 11.63, 23.58], [-5.32, 9.65, 20.71]], "largest_force_eV_per_A": 0.244}, "notes_on_the_results": {"warnings": ["In the joined cell, through much of the slab of NdCd, some distances between neighbours have changed by about 0.3 Å beyond any strain, so it may no longer have the structure that is named.", "Relaxation hadn't settled in the joined cell (0.24 eV/Å)."]}, "run_times": ["structure search with the learned potential PET-MAD and D3 (100 atoms): 112 s on 16 vCPUs (Intel Xeon).", "r²SCAN+rVV10 relaxation of a slab in our DFT code, 4 runs (40 to 100 atoms): 470 to 6,886 s each on 16 vCPUs (Intel Xeon).", "r²SCAN+rVV10 single point of a slab in our DFT code, 2 runs (40 to 100 atoms): 153 to 4,264 s each on 16 vCPUs (Intel Xeon).", "r²SCAN+rVV10 relaxation of a slab in our DFT code (60 atoms): 590 s on 16 vCPUs (Intel Xeon).", "r²SCAN+rVV10 single point of a slab in our DFT code (60 atoms): 123 s on 16 vCPUs (Intel Xeon)."]}